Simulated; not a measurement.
{"formula": "C9H4MnN2O4", "space_group": "P2_1/c", "property": "surface energy and band edges", "of": {"face": "(1 0 -3)", "termination": "O (out of C3ONH), with H (out of COH2) at 0.94 Å, C (out of MnC2ON) at 1.20 Å, CH (out of C2OH) at 1.53 Å, CO (out of C2OH) at 1.69 Å, MnCON (out of MnC2ON) at 2.04 Å, COH (out of COH2) at 2.39 Å, C3ONH at 2.69 Å, 2 C at 2.93 Å, C3NH (out of C3ONH) at 3.16 Å and COH2 at 3.49 Å beneath it as cut"}, "method": {"name": "r²SCAN+rVV10 on a slab, with HSE06 for the band edges that are marked so", "program": "dft", "known_error": "Magnets with a gap are untested, and on ten faces of other crystals ionisation energies were on average 0.8 eV too low in r²SCAN and 0.4 eV off in HSE06, and up to 1.7 and 1.1 too low."}, "notes": ["The slab was started in the crystal's magnetic order, and no other was tried at the face.", "The band edges are the crystal's own, and leave out the face's states in the gap.", "Layers, chains or molecules can stay where the learned potential left them, with forces under the limit, so the outer atoms' moves are unsure.", "The moments are sizes, for each element's outermost atoms, however deep those lie. Each is within a sphere whose radius is about 0.4 of its atom's shortest bond, so a change in that bond at the face changes the value by that alone.", "The cut isn't flat, but goes round some atoms.", "The slab's atoms weren't shaken in DFT, so any distortion that orders the orbitals at the face may have been missed. In our tests with a U on six faces whose ions have a choice of orbitals, shaking lowered two surface energies, by 12 and 23%.", "The slab is bare and stoichiometric. A learned potential (PET-OMat) chose its cut and starting positions, from which r²SCAN+rVV10 relaxed it, with its middle held. A reconstruction may have been missed.", "The remaining notes are on the crystal's structure and ground state.", "Without a U, the gap in r²SCAN+rVV10 of a compound with moments on an open d shell can be several times too narrow.", "r²SCAN+rVV10 can choose the wrong magnetic order, or give one to a crystal that really has none."], "structure": {"cell": {"a": 10.19, "b": 5.897, "c": 15.686, "beta": 122.75}, "sites": [["Mn", "4e", 0.0777, 0.2149, 0.3335], ["C", "4e", 0.142, 0.6034, 0.4787], ["C", "4e", 0.1853, 0.0726, 0.7017], ["C", "4e", 0.2506, 0.6381, 0.8086], ["C", "4e", 0.3463, 0.015, 0.7879], ["C", "4e", 0.3582, 0.0822, 0.0458], ["C", "4e", 0.3756, 0.689, 0.3431], ["C", "4e", 0.3882, 0.6183, 0.6026], ["C", "4e", 0.4649, 0.1696, 0.8135], ["C", "4e", 0.4765, 0.2386, 0.0735], ["O", "4e", 0.0763, 0.4165, 0.2212], ["O", "4e", 0.1386, 0.6347, 0.7162], ["O", "4e", 0.1607, 0.1098, 0.6168], ["O", "4e", 0.263, 0.4969, 0.8732], ["N", "4e", 0.2019, 0.0856, 0.9679], ["N", "4e", 0.2483, 0.7307, 0.5572], ["H", "4e", 0.0216, 0.6556, 0.4312], ["H", "4e", 0.2249, 0.6176, 0.0791], ["H", "4e", 0.4421, 0.1756, 0.2703], ["H", "4e", 0.4539, 0.1038, 0.5327]], "relaxed_in": "r²SCAN+rVV10", "starting_structure": "a measured one from the Crystallography Open Database", "slab": {"atoms": 240, "thickness_A": 15.7, "surface_cell": {"a": 5.9, "b": 25.72, "gamma": 90.0}}}, "values": {"surface_energy_J_per_m2": 0.35, "ionisation_energy_eV": 5.75, "electron_affinity_eV": 3.38, "ionisation_energy_hse06_eV": 6.92, "electron_affinity_hse06_eV": 2.99, "gap_at_face_eV": 2.24, "filled_surface_states_above_valence_top_eV": 0.13, "tensile_surface_stress_averaged_over_directions_N_per_m": 0.1, "outer_atoms_move_out_from_slab_middle_A": {"O": -0.08}, "moment_within_spheres_of_topmost_atoms_μB": {"Mn": 4.01}, "their_moment_within_spheres_in_the_crystal_μB": {"Mn": 4.06}}, "ground_state": {"method": "r²SCAN+rVV10", "program": "dft", "energy_above_hull_meV_per_atom": 172, "magnetic_order": "antiferromagnetic"}, "notes_on_the_results": {"notes": ["The cut breaks 1.3 Mn–N (2.13 Å) bonds per nm², besides 2.6 H···O (1.73 Å) hydrogen bonds, for the two new faces together."]}, "run_times": {"this_property": ["The learned potential PET-OMat, first guess at the structure, which DFT may not use (80 atoms): 41 s on 4 vCPUs (AMD EPYC).", "The learned potential PET-OMat, screening and relaxations of candidate slabs, 5 runs: from 8 s (at most 96 atoms) to 16 min (at most 200 atoms, 1 face) on 16 vCPUs (AMD EPYC), summing to 44 min.", "r²SCAN+rVV10 relaxation in a fixed cell, 6 runs (spin-polarised, cell with vacuum): from 1.8 min (80 atoms, 6 k-points, 7 steps) to 14 min (240 atoms, 3 k-points, 10 steps) on 16 vCPUs (Intel Xeon), summing to 35 min.", "r²SCAN+rVV10 single point, 12 runs (spin-polarised): from 25 s (80 atoms, 6 k-points, cell with vacuum) to 6.3 min (240 atoms, 8 k-points, cell with vacuum) on 16 vCPUs, summing to 25 min.", "r²SCAN+rVV10 single point with band energies, 4 runs (spin-polarised): from 27 s (80 atoms, 12 k-points, bands at 1 k-point) to 14 min (240 atoms, 8 k-points, bands at 18 k-points, cell with vacuum) on 16 vCPUs (Intel Xeon), summing to 33 min.", "HSE06 single point with band energies (80 atoms, 12 k-points, bands at 2 k-points, spin-polarised): 2.5 min on 32 vCPUs (Intel Xeon).", "HSE06 single point, 3 runs (spin-polarised, cell with vacuum): from 6.0 min (80 atoms, 6 k-points) to 21 min (160 atoms, 3 k-points) on 16 vCPUs (Intel Xeon), summing to 38 min.", "Together these used 48 vCPU-hours.", "These runs were for 3 cuts of its faces together."]}}